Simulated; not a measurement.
{"formula": "CsCaPS4", "space_group": "P2_1/m", "property": "Bader charges", "method": {"name": "r²SCAN+rVV10, with Bader's analysis of the density", "program": "our DFT code", "known_error": "In our tests on over 100 crystals, our DFT code's and VASP's mean charges of an element differed by 0.01 e in the median, and by about 0.3 e at most, in perchlorates, where our DFT code's match a calculation with all the electrons."}, "notes": ["A Bader charge is not an oxidation state: in a salt it's usually smaller, and in an alloy it also counts how the atoms share the space.", "Our own script averages the atoms' charges, and gives any maximum of the density on a bond between two like atoms of a non-metal or metalloid to those atoms.", "The remaining notes are on the crystal's structure and ground state.", "The gap in r²SCAN+rVV10 is typically 20 to 30% too narrow, by our tests."], "structure": {"cell": {"a": 6.349, "b": 6.716, "c": 9.302, "beta": 109.45}, "sites": [["Cs", "2e", 0.216, 0.25, 0.4295], ["Ca", "2e", 0.2693, 0.25, 0.9574], ["P", "2e", 0.6962, 0.25, 0.8273], ["S", "2e", 0.8898, 0.25, 0.0515], ["S", "2e", 0.8859, 0.25, 0.6887], ["S", "4f", 0.5097, 0.506, 0.2117]], "relaxed_in": "r²SCAN+rVV10", "starting_structure": "a calculated one from the Alexandria database"}, "values": {"mean_charges_e": {"Cs": 0.84, "Ca": 1.55, "P": 1.61, "S": -1.0}, "mean_basin_volumes_Å3": {"Cs": 37.9, "Ca": 13.7, "P": 9.8, "S": 31.4}}, "ground_state": {"method": "r²SCAN+rVV10", "program": "our DFT code", "energy_above_hull_meV_per_atom": 0, "magnetic_order": "none"}, "run_times": {"this_property": ["Our DFT code, r²SCAN+rVV10 single point with Bader charges (14 atoms, 120 k-points): 15 s on 16 vCPUs (Intel Xeon)."]}}